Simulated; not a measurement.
{"material": "Mo₃Ga on Ga₂AsP(110)", "family": "metallic compounds on III–V and II–VI semiconductors", "design": {"semiconductor": "Ga2AsP", "face": "(110)", "contact": "Mo3Ga"}, "name": "Mo₃Ga on Ga₂AsP(110)", "semiconductor": "Ga2AsP", "semiconductor_face": "(110)", "contact": "Mo3Ga", "contact_structure": "relaxed from COD 4003990", "contact_space_group": "Pm-3n", "spin": "none, so any magnetic order is left out", "terminating_element": null, "segregated_element": null, "method": "Periodic cells of alternating semiconductor and contact, each with two interfaces and its own orientation of the contact, which takes the strain. The learned potential PET-MAD chose each cell's endings and arrangement. Our DFT code then relaxed all but the semiconductor's middle in r²SCAN (PAW, 480 eV). A barrier joins r²SCAN's Fermi level to the bulk's HSE06 band edges through the electrostatic potential in that middle, with spin–orbit coupling in the valence edge. It and the interface energy are means of the cell's two interfaces. The interface energy is against the bulk semiconductor and the strained contact, whose strain energy is the learned potential's, at the chemical potentials given, which are in the middle of any range that is left free, and against the pure element for any added atoms. That with no reservoir has each cell at the potentials that favour it least, of those that the two crystals allow with the difference between the two mixed elements held as given. A relaxation has settled once its forces are under 0.12 eV/Å and the next step promises under 0.03 eV, or once they are under 0.35 eV/Å and two steps have gained under 0.03 eV.", "check_against_measurements": {"summary": "This method failed its comparison with measurements on such contacts. Against 47 published barriers of cleanly laid contacts on III–V crystals, nearly all pure metals and two on an antimony-covered face, it was 0.30 eV off (root mean square), and 0.19 eV too low on average. The difference between two contacts on one crystal was 0.22 eV off, which is worse than the 0.17 eV of predicting none, though the difference between two semiconductors under one metal did beat that. These compounds, the ordered alloys and interface energies are unchecked. So these values are this method's, and aren't known to be a real contact's.", "properties": {}}, "notes": ["with one cell, the barrier is that of the arrangement found, and another search could give a different one", "arsenic's chemical potential is against its layers as r²SCAN relaxed them, which lie much further apart than in grey arsenic", "every interface is clean and at 0 K; the search lets the outer 3 to 4 Å of each crystal mix, which for a reactive metal can take up most or all of the contact, as that may be only 11 Å thick", "the search is short and can miss the lowest arrangement, and the barriers have no image lowering or band bending", "the k-mesh is shifted to leave out the zone's centre, so states at a band's very edge aren't sampled; a negative barrier means that the Fermi level lies in the band, and its size is rough", "VASP supplied the band edges' small steps from the k-mesh to the true extrema, and the spin–orbit shift", "the two mixed elements' chemical potentials differ as the energies of formation of GaAs and GaP do, or as nearly as the contact allows", "Ga₂AsP is an ordered crystal, which stands for the alloy with equal parts"], "electron_barrier_eV": 1.13, "hole_barrier_eV": 0.68, "hse06_band_gap_eV": 1.81, "interface_energy_J_per_m2": 1.34, "interface_energy_with_no_reservoir_J_per_m2": 1.46, "values_are": "means over the cells", "cells_without_a_result": 0, "barrier_standard_error_eV": 0.14, "barrier_standard_error_is": "from the 0.14 eV by which such a contact's cells usually scatter", "chemical_potentials_against_the_elements_eV": {"Ga": -0.38, "As": -0.51, "P": -0.65, "Mo": -0.13}, "cells": [{"contact_face": "(110)", "contact_strains_percent": [-2.5, -2.5], "area_angstrom2": 65.6, "formula": "As21Ga61Mo50P26", "electron_barrier_eV": 1.13, "hole_barrier_eV": 0.68, "interface_energy_J_per_m2": 1.34, "k_mesh": [4, 4, 1], "largest_force_eV_per_angstrom": 0.062, "relaxation_settled": true, "thickest_mixed_layer_angstrom": 0.4, "contact_atoms": 66, "contact_atoms_over_3.6_angstrom_from_the_semiconductors": 40, "structure_from_the_learned_potential": {"lattice_angstrom": [[3.93, 5.561, 0.0], [-7.861, 5.561, 0.0], [-1.983, 4.17, 44.601]], "species": ["Mo", "Mo", "Mo", "Mo", "Ga", "Ga", "Ga", "Ga", "Mo", "Mo", "Mo", "Mo", "P", "Mo", "Mo", "Mo", "Ga", "Ga", "P", "P", "P", "Ga", "Ga", "As", "As", "As", "Ga", "Ga", "P", "P", "P", "Ga", "Ga", "Ga", "Ga", "Ga", "Ga", "As", "As", "As", "Ga", "P", "Ga", "P", "Ga", "P", "As", "Ga", "As", "Ga", "As", "Ga", "Ga", "P", "Ga", "P", "Ga", "P", "As", "Ga", "As", "Ga", "As", "Ga", "Ga", "P", "Ga", "P", "Ga", "P", "As", "Ga", "As", "Ga", "As", "Ga", "Ga", "P", "Ga", "P", "Ga", "P", "As", "As", "As", "Ga", "Ga", "Ga", "Ga", "Ga", "Ga", "P", "P", "P", "Ga", "Ga", "As", "As", "As", "Ga", "Ga", "P", "P", "P", "Ga", "Ga", "Mo", "Mo", "Mo", "P", "Mo", "Mo", "Mo", "Mo", "Ga", "Ga", "Ga", "Ga", "Mo", "Mo", "Mo", "Mo", "Mo", "Mo", "Mo", "Mo", "Mo", "Mo", "Mo", "Mo", "Ga", "Ga", "Ga", "Ga", "Mo", "Mo", "Mo", "Mo", "Mo", "Mo", "Mo", "Mo", "Mo", "Mo", "Mo", "Mo", "Ga", "Ga", "Ga", "Ga", "Mo", "Mo", "Mo", "Mo", "Mo", "Mo", "Mo", "Mo"], "cartesian_positions_angstrom": [[-1.569, 4.49, -17.894], [-2.514, 7.323, -17.857], [1.393, 4.554, -17.845], [-5.513, 7.302, -17.84], [-4.052, 5.231, -17.004], [-3.962, 9.405, -16.998], [-0.128, 2.329, -17.002], [-0.053, 6.688, -16.995], [-2.66, 3.136, -15.91], [-1.516, 8.786, -15.891], [-6.498, 5.882, -15.866], [2.524, 5.906, -15.86], [-0.184, 4.363, -15.676], [1.837, 3.256, -15.407], [-1.993, 5.779, -15.397], [-3.964, 7.329, -15.3], [-3.84, 9.866, -14.272], [-4.185, 4.824, -14.245], [1.801, 7.283, -13.963], [-1.979, 7.607, -13.828], [-5.859, 7.005, -13.777], [-0.005, 5.857, -13.609], [-1.939, 2.792, -11.838], [-3.926, 4.228, -11.831], [-3.921, 9.702, -11.805], [0.054, 4.198, -11.802], [-5.871, 8.247, -11.722], [-1.932, 8.364, -11.582], [1.97, 6.984, -9.866], [-5.914, 6.924, -9.779], [-1.936, 6.912, -9.76], [-3.958, 11.182, -9.864], [-3.926, 5.627, -9.853], [0.038, 5.595, -9.811], [-1.957, 2.742, -7.877], [-5.891, 8.288, -7.833], [-1.958, 8.303, -7.838], [-3.934, 9.73, -7.89], [-3.924, 4.175, -7.883], [0.016, 4.168, -7.847], [-3.925, 5.6, -5.902], [-1.964, 6.95, -5.887], [-0.004, 0.036, -5.907], [-5.894, 6.937, -5.885], [0.005, 5.612, -5.889], [1.969, 6.955, -5.907], [-3.93, 4.171, -3.931], [-1.965, 8.293, -3.931], [-3.93, 9.732, -3.931], [-5.896, 8.293, -3.931], [0.0, 4.171, -3.931], [-1.965, 2.732, -3.931], [-3.93, 5.61, -1.965], [-1.965, 6.951, -1.965], [0.0, 0.049, -1.965], [-5.896, 6.951, -1.965], [0.0, 5.61, -1.965], [1.965, 6.951, -1.965], [-3.93, 4.171, 0.0], [-1.965, 8.293, 0.0], [-3.93, 9.732, 0.0], [-5.896, 8.293, 0.0], [0.0, 4.171, 0.0], [-1.965, 2.732, 0.0], [-3.93, 5.61, 1.965], [-1.965, 6.951, 1.965], [0.0, 0.049, 1.965], [-5.896, 6.951, 1.965], [0.0, 5.61, 1.965], [1.965, 6.951, 1.965], [-3.93, 4.171, 3.931], [-1.965, 8.293, 3.931], [-3.93, 9.732, 3.931], [-5.896, 8.293, 3.931], [0.0, 4.171, 3.931], [-1.965, 2.732, 3.931], [-3.94, 5.595, 5.909], [-1.97, 6.934, 5.882], [-0.001, 0.048, 5.891], [-5.898, 6.952, 5.905], [-0.001, 5.597, 5.904], [1.96, 6.947, 5.884], [-3.925, 9.725, 7.849], [-0.005, 4.17, 7.884], [-3.946, 4.164, 7.89], [-1.97, 2.737, 7.836], [-1.972, 8.284, 7.831], [-5.898, 8.299, 7.876], [-3.909, 11.152, 9.814], [-0.012, 5.621, 9.854], [-3.974, 5.614, 9.865], [1.977, 6.908, 9.758], [-1.999, 6.918, 9.774], [-5.906, 6.978, 9.863], [-1.95, 2.794, 11.584], [-1.955, 8.236, 11.718], [-3.893, 9.748, 11.801], [-3.939, 4.133, 11.808], [-0.015, 4.22, 11.834], [-5.889, 8.344, 11.838], [-0.023, 0.283, 13.607], [-1.941, 6.995, 13.77], [-1.998, 2.031, 13.83], [-6.082, 7.276, 13.962], [-0.279, 4.816, 14.247], [-3.858, 4.297, 14.273], [-0.053, 7.323, 15.302], [1.918, 5.767, 15.394], [-2.11, 8.806, 15.401], [-4.12, 9.93, 15.689], [-5.354, 5.904, 15.858], [-2.587, 5.877, 15.861], [-1.536, 3.217, 15.892], [1.249, 3.129, 15.907], [-0.073, 1.122, 16.989], [-4.073, 7.885, 17.001], [-3.984, 3.839, 17.0], [-0.142, 5.225, 17.004], [-1.601, 7.298, 17.842], [-2.552, 10.116, 17.847], [1.398, 7.318, 17.858], [2.344, 4.489, 17.891], [-2.064, 4.525, 18.76], [-6.002, 7.296, 18.742], [-4.034, 5.894, 18.756], [-0.098, 3.145, 18.762], [-3.533, 8.694, 19.622], [0.406, 5.923, 19.626], [-0.609, 8.686, 19.618], [3.333, 5.914, 19.631], [-2.064, 6.608, 20.522], [1.868, 3.825, 20.534], [-6.0, 5.215, 20.525], [-2.069, 2.442, 20.526], [-3.541, 4.523, 21.406], [0.393, 1.746, 21.409], [-4.522, 7.299, 21.404], [-0.594, 4.525, 21.41], [-0.102, 7.302, 22.303], [-4.03, 10.083, 22.302], [-2.068, 8.689, 22.304], [1.867, 5.916, 22.305], [-5.502, 5.917, 23.193], [-1.575, 3.134, 23.196], [-2.561, 5.908, 23.197], [1.374, 3.135, 23.194], [-4.037, 3.826, 24.08], [-0.101, 1.053, 24.079], [-4.028, 7.994, 24.07], [-0.097, 5.219, 24.083], [-1.571, 7.303, 24.977], [2.375, 4.532, 24.976], [-2.564, 10.084, 24.967], [1.358, 7.301, 24.985], [-2.071, 4.506, 25.847], [-5.994, 7.321, 25.838], [-4.037, 5.909, 25.853], [-0.098, 3.137, 25.842]]}, "structure_relaxed_in_r2scan": {"lattice_angstrom": [[3.93, 5.561, 0.0], [-7.861, 5.561, 0.0], [-1.984, 4.165, 44.662]], "species": ["Mo", "Mo", "Mo", "Mo", "Ga", "Ga", "Ga", "Ga", "Mo", "Mo", "Mo", "Mo", "P", "Mo", "Mo", "Mo", "Ga", "Ga", "P", "P", "P", "Ga", "Ga", "As", "As", "As", "Ga", "Ga", "P", "P", "P", "Ga", "Ga", "Ga", "Ga", "Ga", "Ga", "As", "As", "As", "Ga", "P", "Ga", "P", "Ga", "P", "As", "Ga", "As", "Ga", "As", "Ga", "Ga", "P", "Ga", "P", "Ga", "P", "As", "Ga", "As", "Ga", "As", "Ga", "Ga", "P", "Ga", "P", "Ga", "P", "As", "Ga", "As", "Ga", "As", "Ga", "Ga", "P", "Ga", "P", "Ga", "P", "As", "As", "As", "Ga", "Ga", "Ga", "Ga", "Ga", "Ga", "P", "P", "P", "Ga", "Ga", "As", "As", "As", "Ga", "Ga", "P", "P", "P", "Ga", "Ga", "Mo", "Mo", "Mo", "P", "Mo", "Mo", "Mo", "Mo", "Ga", "Ga", "Ga", "Ga", "Mo", "Mo", "Mo", "Mo", "Mo", "Mo", "Mo", "Mo", "Mo", "Mo", "Mo", "Mo", "Ga", "Ga", "Ga", "Ga", "Mo", "Mo", "Mo", "Mo", "Mo", "Mo", "Mo", "Mo", "Mo", "Mo", "Mo", "Mo", "Ga", "Ga", "Ga", "Ga", "Mo", "Mo", "Mo", "Mo", "Mo", "Mo", "Mo", "Mo"], "cartesian_positions_angstrom": [[-1.552, 4.508, -17.894], [-2.511, 7.301, -17.852], [1.403, 4.556, -17.875], [-5.502, 7.319, -17.854], [-4.066, 5.224, -17.049], [-3.938, 9.41, -17.03], [-0.131, 2.334, -17.006], [-0.04, 6.707, -17.013], [-2.683, 3.164, -15.913], [-1.468, 8.762, -15.926], [-6.518, 5.905, -15.918], [2.51, 5.89, -15.893], [-0.07, 4.472, -15.749], [1.88, 3.199, -15.409], [-2.001, 5.763, -15.409], [-3.972, 7.314, -15.321], [-3.83, 9.906, -14.233], [-4.227, 4.84, -14.189], [1.778, 7.287, -13.974], [-2.007, 7.637, -13.858], [-5.897, 6.977, -13.773], [-0.035, 5.855, -13.589], [-1.961, 2.782, -11.831], [-3.938, 4.23, -11.803], [-3.934, 9.684, -11.786], [0.046, 4.181, -11.799], [-5.881, 8.22, -11.717], [-1.931, 8.346, -11.579], [1.964, 6.979, -9.861], [-5.916, 6.921, -9.761], [-1.94, 6.902, -9.752], [-3.961, 11.181, -9.853], [-3.932, 5.624, -9.824], [0.033, 5.586, -9.811], [-1.961, 2.733, -7.872], [-5.895, 8.281, -7.822], [-1.96, 8.294, -7.834], [-3.936, 9.726, -7.886], [-3.926, 4.169, -7.869], [0.013, 4.164, -7.844], [-3.926, 5.6, -5.898], [-1.965, 6.95, -5.881], [-0.004, 0.035, -5.907], [-5.894, 6.936, -5.877], [0.002, 5.611, -5.891], [1.968, 6.953, -5.902], [-3.93, 4.171, -3.931], [-1.965, 8.293, -3.931], [-3.93, 9.732, -3.931], [-5.896, 8.293, -3.931], [0.0, 4.171, -3.931], [-1.965, 2.732, -3.931], [-3.93, 5.61, -1.965], [-1.965, 6.951, -1.965], [0.0, 0.049, -1.965], [-5.896, 6.951, -1.965], [0.0, 5.61, -1.965], [1.965, 6.951, -1.965], [-3.93, 4.171, 0.0], [-1.965, 8.293, 0.0], [-3.93, 9.732, 0.0], [-5.896, 8.293, 0.0], [0.0, 4.171, 0.0], [-1.965, 2.732, 0.0], [-3.93, 5.61, 1.965], [-1.965, 6.951, 1.965], [0.0, 0.049, 1.965], [-5.896, 6.951, 1.965], [0.0, 5.61, 1.965], [1.965, 6.951, 1.965], [-3.93, 4.171, 3.931], [-1.965, 8.293, 3.931], [-3.93, 9.732, 3.931], [-5.896, 8.293, 3.931], [0.0, 4.171, 3.931], [-1.965, 2.732, 3.931], [-3.939, 5.597, 5.905], [-1.968, 6.935, 5.875], [-0.002, 0.05, 5.889], [-5.897, 6.953, 5.901], [-0.0, 5.6, 5.896], [1.96, 6.949, 5.879], [-3.925, 9.724, 7.84], [-0.004, 4.168, 7.866], [-3.944, 4.164, 7.882], [-1.968, 2.732, 7.83], [-1.973, 8.281, 7.818], [-5.899, 8.294, 7.868], [-3.909, 11.146, 9.805], [-0.014, 5.624, 9.82], [-3.972, 5.62, 9.847], [1.979, 6.901, 9.746], [-1.997, 6.919, 9.755], [-5.909, 6.978, 9.855], [-1.946, 2.784, 11.57], [-1.966, 8.219, 11.709], [-3.9, 9.74, 11.791], [-3.948, 4.121, 11.776], [-0.022, 4.229, 11.798], [-5.906, 8.341, 11.824], [-0.05, 0.288, 13.582], [-1.988, 6.979, 13.764], [-2.028, 2.076, 13.847], [-6.1, 7.285, 13.965], [-0.308, 4.831, 14.184], [-3.844, 4.338, 14.222], [-0.064, 7.312, 15.311], [1.908, 5.77, 15.399], [-2.074, 8.769, 15.393], [-4.041, 10.012, 15.731], [-5.364, 5.891, 15.882], [-2.608, 5.899, 15.903], [-1.494, 3.195, 15.917], [1.236, 3.162, 15.906], [-0.056, 1.143, 16.997], [-4.074, 7.891, 16.995], [-3.961, 3.846, 17.019], [-0.158, 5.22, 17.037], [-1.586, 7.318, 17.838], [-2.548, 10.112, 17.859], [1.403, 7.3, 17.845], [2.359, 4.504, 17.882], [-2.059, 4.53, 18.789], [-5.987, 7.302, 18.763], [-4.027, 5.899, 18.776], [-0.083, 3.148, 18.787], [-3.535, 8.698, 19.631], [0.402, 5.92, 19.647], [-0.593, 8.694, 19.638], [3.352, 5.923, 19.632], [-2.055, 6.618, 20.542], [1.882, 3.836, 20.56], [-5.997, 5.214, 20.554], [-2.068, 2.434, 20.544], [-3.525, 4.527, 21.422], [0.395, 1.757, 21.426], [-4.514, 7.294, 21.425], [-0.592, 4.52, 21.418], [-0.098, 7.304, 22.324], [-4.022, 10.089, 22.322], [-2.063, 8.69, 22.327], [1.876, 5.922, 22.327], [-5.497, 5.925, 23.221], [-1.565, 3.137, 23.225], [-2.549, 5.9, 23.231], [1.372, 3.132, 23.226], [-4.035, 3.822, 24.091], [-0.1, 1.044, 24.11], [-4.019, 8.004, 24.092], [-0.086, 5.229, 24.102], [-1.573, 7.307, 25.017], [2.37, 4.529, 25.003], [-2.549, 10.086, 25.013], [1.376, 7.307, 25.015], [-2.063, 4.508, 25.872], [-5.981, 7.318, 25.864], [-4.022, 5.912, 25.882], [-0.093, 3.138, 25.862]]}}], "notes_on_the_results": {"notes": ["the search could add or remove atoms at the chemical potentials given, as if from a reservoir, and the interface energy includes what that gained; had the two crystals been their only source, with pure elements left over or the alloy's proportions shifted, the same cells would give 1.46 J/m², or less if those elements reacted in turn"]}, "run_times": ["structure search with the learned potential PET-MAD (158 atoms): 919 s on 16 vCPUs (AMD EPYC).", "r²SCAN relaxation in our DFT code (158 atoms): 225 s on 16 vCPUs (AMD EPYC).", "r²SCAN single point in our DFT code (158 atoms): 410 s on 60 vCPUs (Intel Xeon)."]}